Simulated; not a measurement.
{"subject": "A step of wet etching: the Si–H bond of Si(SiH₃)₃–H, attacked in water by HF₂⁻, with 4 further water molecules", "context": "The cluster is a free molecule that stands for one site of silicon, with no lattice to hold it. The etchant is met in buffered and dilute HF. Clusters and etchants are crossed systematically, so this needn't be a workable etch, and one step's rate isn't a film's etch rate.", "cluster_smiles": "[SiH3][Si:1]([SiH3])([SiH3])[H:2]", "etchant_smiles": "[F-:3].F", "numbered_atoms": "1 is the centre, 2 leaves it, and 3 or an atom like it attacks. Protons on N, O, S and halogens are free to move, so the names are of the starting forms.", "total_charge": -1, "method": {"search": "A learned potential (OrbMol-v2), with a correction for the solvent that we fitted to DFT, searched at random for the complexes, intermediates and saddles, with protons passing directly or by way of the other molecules. It kept only paths on which the named etchant breaks the named bond, though a water may bind the centre too, and which leave the cluster's other bonds whole. So an attack by another of the molecules, on another bond or on a capping group may be faster. Most of that search ran on a quicker network that we taught to copy the potential, which then refined the lowest. All structures are closed shells, so no path by way of radicals, or of the solid's own electrons and holes, was searched.", "structures_and_vibrations": "B3LYP-D4 in PySCF, in a C-PCM continuum of water with SMD's radii (but at least 2 Å for metals), then converged the lowest candidates, followed each saddle downhill to both its ends by relaxations in short steps, and gave the vibrations, by differences of its forces. Its basis is def2-SVP on H to F, and def2-TZVP on heavier atoms without the main groups' f functions, with diffuse functions on N, chalcogens and halogens. Every structure, vibration and energy here is from DFT or beyond. ", "energies": "Final energies are single points by PySCF, in the def2-TZVPD basis with density fitting, in SMD's continuum of water at 25 °C, with SMD18's radii for Br and I and at least 2 Å for each metal. Elements past Kr have def2's scalar-relativistic core potentials, and there is no other relativity, no spin–orbit coupling and no counterpoise correction. The second continuum is C-PCM, with 1.2 times the van der Waals radii (1.32 Å for H, and at least 2.4 Å for metals) and no surface tensions. The values in a vacuum are on the same structures. There most ions with two or more negative charges don't bind their last electrons, which only the basis holds in. CCSD(T) is a composite estimate of its basis limit in a vacuum, with ωB97M-V's solvation energy added: Hartree–Fock in quadruple zeta, MP2's correlation extrapolated from triple and quadruple zeta (both by PySCF), and Psi4's DLPNO-CCSD(T) less its local MP2 in triple zeta, with its normal cut-offs, but for a tight one on pairs and looser ones on triples. The bases are jun-cc-pV(n+d)Z for H, B to F and Al to Cl, cc-pwCVnZ for the d block, and aug-cc-pwCVnZ less its highest diffuse shell for the heavier p block, with core potentials from Cu on. The d block's outer cores and the heavier p block's d shells are correlated, and other cores are frozen. On 14 small reactions of ours, the local approximation was 0.014 eV (0.6% of their mean size) from canonical CCSD(T) on average, and at most 0.04 eV (3%), and bound every complex a little too weakly.", "charges_and_bond_orders": "Charges, Wiberg's bond orders (both in intrinsic atomic orbitals) and frontier levels are ωB97M-V's in SMD. Atoms are numbered by their lines in that point's own structure, and angles are in degrees.", "free_energies": "A free energy adds to each method's energy the zero-point and thermal terms of a rigid rotor and harmonic oscillator, with Grimme's free-rotor entropy for soft modes, at 1 mol/L. Each state is the lowest arrangement that was found for it, with no symmetry number or entropy of conformers, so values are for one bond. Changes of conformer and of hydrogen bonds, the moves of protons away from an intermediate's centre or within the reactants' and products' complexes, and a metal's uptake of water are all taken to be fast.", "barriers_and_rates": "The barrier is the largest rise in free energy along the path, from the separate reactants, their complex, or any intermediate that is reached before that rise's top. B3LYP-D4, with estimated thermal terms, judges which minima off the path are so reached. But where such a minimum seemed deep enough to raise the barrier, and its way in lay within about 30 kJ/mol of that top, ωB97M-V at 25 °C settles it for all methods. Every method's barrier is along the path that is lowest by ωB97M-V, which needn't be its own lowest. Rates are Eyring's, with no tunnelling or recrossing. The continuum is that of pure water at 25 °C at every temperature, which is a rough stand-in for a hot or concentrated bath, and its own entropy is counted in the energy. Bringing molecules together costs a gas's entropy here, so a barrier from the separate reactants probably grows too fast with temperature, by roughly 15 kJ/mol in 100 K, and these rates give no reliable activation energy."}, "known_errors": "These calculations missed their check against measurements, in every method. On 31 measured rates of molecules in water, ωB97M-V's barriers are 13 kJ/mol (17%) off on average, which is over a hundredfold in rate. It orders 49 of 53 clearly different pairs of molecules' rates rightly, but its differences are about as far off as the measured ones are large. Against 19 etch rates of Si, Ge and their compounds, each taken as one site's barrier, it's 27 kJ/mol (30%) off, and orders only 16 of 21 clear pairs rightly, so it doesn't predict selectivities. Its 22 activation energies are 30 kJ/mol (51%) too low on average. No molecule tested an oxidation, fluoride's attack on Si, or any bond of Si or Ge but Si–O, and nothing tested HfO₂, ZrO₂, a low-k film or any III–V compound but AlN. For Si–Si and Si–H bonds, ωB97M-V's barriers are 4 kJ/mol (5%) off on average against five etch rates of silicon, in baths with no oxidant. In our own tests, three new searches in place of the one, with an earlier and less thorough way of following them up, moved 102 barriers by 4 kJ/mol (6%) on average, 13 of them by over 10, and by at most 26. Converging and vibrating the structures again in a triple-zeta basis on every atom moved 21 smaller cases' barriers by 1.2 kJ/mol (1.4%) on average, and by at most 4. The forces leave out the grid's response. Adding it, on a finer grid, moved 34 structures' free energies by 0.3 kJ/mol on average (0.4% of a typical barrier), and by at most 3.", "separate_reactants": {"about": "The zero of every level is the cluster alone at 1 mol/L, and the etchant together with its waters at 1 mol/L, each in the continuum. The etchant's waters are arranged as in a further search, for forms with fewer hydrogen bonds, whose softer vibrations lower the free energy. ", "cluster": {"centre": "Si2", "centre's_charge": -0.0, "centre's_neighbours": [{"atoms": "Si2–H8", "group": "H, which leaves", "length_ang": 1.491, "bond_order": 0.96, "charge": -0.09}, {"atoms": "Si2–Si1", "group": "SiH₃", "length_ang": 2.346, "bond_order": 1.0, "charge": 0.41, "angle_from_the_leaving_atom": 109}, {"atoms": "Si2–Si3", "group": "SiH₃", "length_ang": 2.346, "bond_order": 1.0, "charge": 0.41, "angle_from_the_leaving_atom": 109}, {"atoms": "Si2–Si4", "group": "SiH₃", "length_ang": 2.346, "bond_order": 1.0, "charge": 0.41, "angle_from_the_leaving_atom": 109}], "highest_filled_eV": -9.767, "lowest_empty_eV": 1.078}, "etchant_with_its_waters": {"molecules": "HF₂⁻ + 4 H₂O", "highest_filled_eV": -11.241, "imaginary_modes_counted_as_real_per_cm": ["29i", "7i"]}}, "mechanism": "associative: the centre takes a new group, and the bond breaks afterwards", "lowest_path_found": [{"point": "the reactants' complex", "molecules": "Si₄H₁₀ + HF₂⁻ + 4 H₂O", "free_energy_at_25_C_kJ_per_mol": {"ωB97M-V": 36.5, "PBE0-D3(BJ)": 40.1, "r²SCAN-D4": 34.4, "LC-ωPBE-D3(BJ)": 41.7, "ωB97M-V in C-PCM": 37.7}, "energy_without_thermal_terms_by_ωB97M-V_kJ_per_mol": -33.2, "centre": "Si2", "centre's_charge": 0.01, "centre's_neighbours": [{"atoms": "Si2–H5", "group": "H, which leaves", "length_ang": 1.495, "bond_order": 0.95, "charge": -0.11}, {"atoms": "Si2–Si1", "group": "SiH₃", "length_ang": 2.347, "bond_order": 1.0, "charge": 0.42, "angle_from_the_leaving_atom": 108}, {"atoms": "Si2–Si3", "group": "SiH₃", "length_ang": 2.347, "bond_order": 1.0, "charge": 0.42, "angle_from_the_leaving_atom": 108}, {"atoms": "Si2–Si4", "group": "SiH₃", "length_ang": 2.344, "bond_order": 1.0, "charge": 0.41, "angle_from_the_leaving_atom": 106}]}, {"point": "saddle 1", "what": "Between the two ends of its descents, Si2–F6 forms, H24 moves from F6 to O9 and H29 moves from O9 to F7.", "unstable_mode_per_cm": "117i", "that_mode_mostly_changes": ["Si2–F6", "F6–H24", "F7–H29", "O9–H29"], "free_energy_at_25_C_kJ_per_mol": {"ωB97M-V": 78.8, "PBE0-D3(BJ)": 76.8, "r²SCAN-D4": 72.6, "LC-ωPBE-D3(BJ)": 84.2, "ωB97M-V in C-PCM": 74.6}, "energy_without_thermal_terms_by_ωB97M-V_kJ_per_mol": 12.6, "centre": "Si2", "centre's_charge": 0.26, "centre's_neighbours": [{"atoms": "Si2–H5", "group": "H, which leaves", "length_ang": 1.488, "bond_order": 0.92, "charge": -0.13}, {"atoms": "Si2–Si1", "group": "SiH₃", "length_ang": 2.337, "bond_order": 0.98, "charge": 0.37, "angle_from_the_leaving_atom": 120}, {"atoms": "Si2–Si3", "group": "SiH₃", "length_ang": 2.339, "bond_order": 0.98, "charge": 0.37, "angle_from_the_leaving_atom": 120}, {"atoms": "Si2–Si4", "group": "SiH₃", "length_ang": 2.438, "bond_order": 0.86, "charge": 0.22, "angle_from_the_leaving_atom": 94}, {"atoms": "Si2–F6", "group": "F", "length_ang": 2.07, "bond_order": 0.19, "charge": -0.69, "hydrogen_bonds_accepted": 1, "angle_from_the_leaving_atom": 83}], "other_changing_bonds": [{"atoms": "F6–H24", "length_ang": 1.477, "bond_order": 0.17}, {"atoms": "F7–H29", "length_ang": 1.184, "bond_order": 0.37}, {"atoms": "O9–H24", "length_ang": 1.021, "bond_order": 0.66}, {"atoms": "O9–H29", "length_ang": 1.165, "bond_order": 0.47}], "other_imaginary_modes_counted_as_real_per_cm": ["20i"]}, {"point": "intermediate 1", "what": "an adduct", "molecules": "Si₄H₁₀F⁻ + HF + 4 H₂O", "free_energy_at_25_C_kJ_per_mol": {"ωB97M-V": 73.0, "PBE0-D3(BJ)": 72.1, "r²SCAN-D4": 68.8, "LC-ωPBE-D3(BJ)": 81.5, "ωB97M-V in C-PCM": 68.5}, "energy_without_thermal_terms_by_ωB97M-V_kJ_per_mol": 5.3, "centre": "Si2", "centre's_charge": 0.34, "centre's_neighbours": [{"atoms": "Si2–H5", "group": "H, which leaves", "length_ang": 1.492, "bond_order": 0.91, "charge": -0.15}, {"atoms": "Si2–Si1", "group": "SiH₃", "length_ang": 2.34, "bond_order": 0.97, "charge": 0.35, "angle_from_the_leaving_atom": 120}, {"atoms": "Si2–Si3", "group": "SiH₃", "length_ang": 2.342, "bond_order": 0.97, "charge": 0.35, "angle_from_the_leaving_atom": 121}, {"atoms": "Si2–Si4", "group": "SiH₃", "length_ang": 2.476, "bond_order": 0.81, "charge": 0.18, "angle_from_the_leaving_atom": 90}, {"atoms": "Si2–F6", "group": "F", "length_ang": 1.92, "bond_order": 0.25, "charge": -0.68, "hydrogen_bonds_accepted": 1, "angle_from_the_leaving_atom": 86}]}, {"point": "saddle 2", "what": "Between the two ends of its descents, Si2–H5 breaks and H21 moves from F7 to H5.", "unstable_mode_per_cm": "399i", "that_mode_mostly_changes": ["F7–H21", "H5–H21", "Si2–H5"], "free_energy_at_25_C_kJ_per_mol": {"ωB97M-V": 95.8, "PBE0-D3(BJ)": 95.0, "r²SCAN-D4": 86.8, "LC-ωPBE-D3(BJ)": 97.6, "ωB97M-V in C-PCM": 103.3}, "energy_without_thermal_terms_by_ωB97M-V_kJ_per_mol": 53.8, "centre": "Si2", "centre's_charge": 0.4, "centre's_neighbours": [{"atoms": "Si2–H5", "group": "H₂, which leaves", "length_ang": 1.923, "bond_order": 0.26, "charge": -0.26}, {"atoms": "Si2–Si1", "group": "SiH₃", "length_ang": 2.341, "bond_order": 0.97, "charge": 0.4, "angle_from_the_leaving_atom": 76}, {"atoms": "Si2–Si3", "group": "SiH₃", "length_ang": 2.347, "bond_order": 0.97, "charge": 0.39, "angle_from_the_leaving_atom": 87}, {"atoms": "Si2–Si4", "group": "SiH₃", "length_ang": 2.341, "bond_order": 0.97, "charge": 0.39, "angle_from_the_leaving_atom": 81}, {"atoms": "Si2–F6", "group": "F", "length_ang": 1.755, "bond_order": 0.42, "charge": -0.6, "hydrogen_bonds_accepted": 2, "angle_from_the_leaving_atom": 176}], "other_changing_bonds": [{"atoms": "H5–H21", "length_ang": 0.963, "bond_order": 0.49}, {"atoms": "F7–H21", "length_ang": 1.221, "bond_order": 0.33}], "other_imaginary_modes_counted_as_real_per_cm": ["30i", "10i"]}, {"point": "the products' complex", "molecules": "Si₄H₉F₂⁻ + H₂ + 4 H₂O", "free_energy_at_25_C_kJ_per_mol": {"ωB97M-V": -23.2, "PBE0-D3(BJ)": -1.6, "r²SCAN-D4": -16.3, "LC-ωPBE-D3(BJ)": -10.0, "ωB97M-V in C-PCM": -24.5}, "energy_without_thermal_terms_by_ωB97M-V_kJ_per_mol": -73.6, "centre": "Si2", "centre's_charge": 0.6, "centre's_neighbours": [{"atoms": "Si2–H5", "group": "H₂, which leaves", "length_ang": 3.581, "bond_order": 0, "charge": 0.0}, {"atoms": "Si2–Si1", "group": "SiH₃", "length_ang": 2.344, "bond_order": 0.96, "charge": 0.37}, {"atoms": "Si2–Si3", "group": "SiH₃", "length_ang": 2.345, "bond_order": 0.96, "charge": 0.38}, {"atoms": "Si2–Si4", "group": "SiH₃", "length_ang": 2.344, "bond_order": 0.96, "charge": 0.37}, {"atoms": "Si2–F6", "group": "F", "length_ang": 1.735, "bond_order": 0.46, "charge": -0.66, "hydrogen_bonds_accepted": 0}, {"atoms": "Si2–F7", "group": "F", "length_ang": 2.047, "bond_order": 0.25, "charge": -0.65, "hydrogen_bonds_accepted": 2}]}], "barrier": {"at_25_C_kJ_per_mol": {"ωB97M-V": 95.8, "PBE0-D3(BJ)": 95.0, "r²SCAN-D4": 86.8, "LC-ωPBE-D3(BJ)": 97.6, "ωB97M-V in C-PCM": 103.3}, "range_over_the_methods_kJ_per_mol": 16.5, "that_range_as_percent_of_ωB97M-V's_barrier": 17, "by_ωB97M-V_it_runs": "from the separate reactants to saddle 2", "its_parts_by_ωB97M-V_kJ_per_mol": {"energy_in_a_vacuum": 33.8, "the_continuum": 20.0, "zero_point_energy": -6.2, "thermal_enthalpy": 5.0, "minus_T_times_entropy": 43.2}, "the_same_rise_by_the_structures'_B3LYP-D4_kJ_per_mol": 107.2}, "rates": [{"celsius": 25, "barrier_by_ωB97M-V_kJ_per_mol": 95.8, "log10_of_the_rate_per_second_with_1_mol_per_L_of_etchant": {"ωB97M-V": -4.0, "PBE0-D3(BJ)": -3.8, "r²SCAN-D4": -2.4, "LC-ωPBE-D3(BJ)": -4.3, "ωB97M-V in C-PCM": -5.3}, "log10_of_the_dilute_rate_constant_from_the_separate_reactants_by_ωB97M-V_L_per_mol_s": -4.0}, {"celsius": 80, "barrier_by_ωB97M-V_kJ_per_mol": 104.6, "log10_of_the_rate_per_second_with_1_mol_per_L_of_etchant": {"ωB97M-V": -2.6, "PBE0-D3(BJ)": -2.5, "r²SCAN-D4": -1.3, "LC-ωPBE-D3(BJ)": -2.9, "ωB97M-V in C-PCM": -3.7}}], "another_path": {"mechanism": "direct: no adduct of the new group was found to lie on the path", "points": ["the reactants' complex", {"point": "saddle 3", "what": "Between the two ends of its descents, Si2–F6 forms, Si2–H5 breaks and H21 moves from F7 to H5.", "unstable_mode_per_cm": "319i", "that_mode_mostly_changes": ["F7–H21", "Si2–H5"], "free_energy_at_25_C_kJ_per_mol": {"ωB97M-V": 96.9, "PBE0-D3(BJ)": 98.4, "r²SCAN-D4": 90.4, "LC-ωPBE-D3(BJ)": 98.5, "ωB97M-V in C-PCM": 109.2}, "energy_without_thermal_terms_by_ωB97M-V_kJ_per_mol": 57.7, "centre": "Si2", "centre's_charge": 0.39, "centre's_neighbours": [{"atoms": "Si2–H5", "group": "H₂, which leaves", "length_ang": 1.968, "bond_order": 0.22, "charge": -0.24}, {"atoms": "Si2–Si1", "group": "SiH₃", "length_ang": 2.344, "bond_order": 0.97, "charge": 0.4, "angle_from_the_leaving_atom": 76}, {"atoms": "Si2–Si3", "group": "SiH₃", "length_ang": 2.343, "bond_order": 0.97, "charge": 0.41, "angle_from_the_leaving_atom": 81}, {"atoms": "Si2–Si4", "group": "SiH₃", "length_ang": 2.344, "bond_order": 0.97, "charge": 0.4, "angle_from_the_leaving_atom": 82}, {"atoms": "Si2–F6", "group": "F", "length_ang": 1.755, "bond_order": 0.43, "charge": -0.58, "hydrogen_bonds_accepted": 3, "angle_from_the_leaving_atom": 177}], "other_changing_bonds": [{"atoms": "H5–H21", "length_ang": 0.939, "bond_order": 0.54}, {"atoms": "F7–H21", "length_ang": 1.277, "bond_order": 0.29}]}, "the products' complex"], "barrier_at_25_C_kJ_per_mol": {"ωB97M-V": 96.9, "PBE0-D3(BJ)": 98.4, "r²SCAN-D4": 90.4, "LC-ωPBE-D3(BJ)": 98.5, "ωB97M-V in C-PCM": 109.2}}, "net_reaction": {"about": "That bond's reaction with the neutral reagent, between separate molecules in the continuum with no explicit water, each at 1 mol/L but for water, which is pure. Against eight measured equilibria, ωB97M-V's net reactions are 28 kJ/mol (109%) too favourable for the four in which HF replaces a borate's OH, and 6 (47%) off on average for the rest. Against the NBS tables (Wagman et al., J. Phys. Chem. Ref. Data 11, Suppl. 2, 1982), ωB97M-V in SMD hydrates a lone HF 14 kJ/mol (43%) too weakly, and a water 4 kJ/mol (16%) too strongly, which by itself makes the side with HF too high.", "smiles": "F + [SiH3][SiH]([SiH3])[SiH3] >> F[Si]([SiH3])([SiH3])[SiH3] + [H][H]", "free_energy_at_25_C_kJ_per_mol": {"ωB97M-V": -65.8, "PBE0-D3(BJ)": -56.1, "r²SCAN-D4": -70.6, "LC-ωPBE-D3(BJ)": -60.0, "CCSD(T)": -62.2, "ωB97M-V in C-PCM": -70.2}, "energy_without_thermal_terms_by_ωB97M-V_kJ_per_mol": -60.6}, "starts_in_the_search": 9443, "series": ["Si–H, with H or SiH₃ on the centre, in which what changes is the number of SiH₃ groups on the centre", "Si–H, with OH or SiH₃ on the centre, in which what changes is the number of SiH₃ groups on the centre", "Si–H, with F or SiH₃ on the centre, in which what changes is the number of SiH₃ groups on the centre", "Si–H, with SiH₃ or GeH₃ on the centre, in which what changes is the number of GeH₃ groups on the centre", "M–H with three M′H₃ groups, in which what changes is the elements M and M′", "Si–H, with SiH₃ or OSiH₃ on the centre, in which what changes is the number of OSiH₃ groups on the centre", "Si(SiH₃)₃–H with each etchant"], "structures_ang": {"the separate cluster": ["Si -0.854 -2.035 -0.219", "Si -0.554 0.232 0.304", "Si -0.176 1.452 -1.663", "Si 1.281 0.477 1.745", "H 0.366 -2.557 -0.890", "H -1.093 -2.835 1.012", "H -2.010 -2.222 -1.136", "H -1.780 0.748 0.977", "H 1.048 0.942 -2.337", "H 0.017 2.896 -1.365", "H -1.322 1.314 -2.602", "H 1.491 1.907 2.096", "H 1.077 -0.292 3.001", "H 2.510 -0.028 1.078"], "the reactants' complex": ["Si -0.471 -0.231 3.008", "Si 0.801 -1.843 1.871", "Si 2.751 -0.927 0.938", "Si -0.479 -2.950 0.250", "H 1.211 -2.888 2.859", "F 0.188 0.602 0.092", "F 0.805 2.820 0.325", "O -2.426 0.734 -0.466", "O -0.402 3.925 -1.962", "O -1.573 1.581 -2.989", "O 0.711 0.054 -2.475", "H -1.786 -0.005 2.359", "H 0.247 1.065 3.105", "H -0.741 -0.694 4.399", "H 3.939 -1.702 1.395", "H 2.735 -0.984 -0.545", "H 2.952 0.482 1.363", "H -0.959 -2.023 -0.805", "H -1.666 -3.595 0.875", "H 0.325 -4.019 -0.406", "H 0.538 1.811 0.239", "H -2.784 -0.166 -0.459", "H -1.482 0.631 -0.194", "H 0.036 3.587 -1.156", "H -0.829 3.129 -2.355", "H -2.031 1.296 -2.165", "H -0.763 1.022 -2.980", "H 0.586 -0.896 -2.617", "H 0.567 0.184 -1.506"], "saddle 1": ["Si -1.439 -0.232 -1.347", "Si 0.177 1.393 -1.805", "Si 1.266 2.459 -0.031", "Si -1.473 3.175 -2.023", "H 0.690 1.553 -3.193", "F 1.606 -0.102 -1.736", "F 2.018 -0.522 2.260", "O 0.575 -3.663 0.330", "O 2.224 -1.585 0.177", "O -1.484 -2.696 1.823", "O -0.577 -0.241 2.587", "H -2.323 0.251 -0.247", "H -0.937 -1.577 -0.963", "H -2.314 -0.415 -2.542", "H 2.600 1.919 0.345", "H 0.393 2.392 1.176", "H 1.451 3.908 -0.336", "H -0.900 4.443 -2.582", "H -2.124 3.594 -0.739", "H -2.622 2.853 -2.932", "H 0.407 -0.291 2.469", "H -0.182 -3.364 0.901", "H 0.993 -4.388 0.819", "H 1.943 -0.976 -0.593", "H 1.605 -2.374 0.194", "H -1.643 -3.181 2.647", "H -1.193 -1.791 2.108", "H -0.862 0.499 2.030", "H 2.125 -1.040 1.201"], "intermediate 1": ["Si -1.484 -0.287 -1.299", "Si 0.162 1.279 -1.860", "Si 1.225 2.465 -0.143", "Si -1.551 3.059 -2.030", "H 0.542 1.498 -3.285", "F 1.522 -0.076 -1.845", "F 2.135 -0.438 2.207", "O 0.628 -3.656 0.409", "O 2.267 -1.558 0.136", "O -1.388 -2.660 1.949", "O -0.508 -0.153 2.593", "H -2.266 0.212 -0.132", "H -1.014 -1.659 -0.962", "H -2.453 -0.431 -2.424", "H 2.569 1.975 0.273", "H 0.353 2.448 1.067", "H 1.390 3.900 -0.520", "H -2.723 2.724 -2.909", "H -1.015 4.328 -2.630", "H -2.193 3.516 -0.751", "H 0.467 -0.191 2.459", "H 1.072 -4.359 0.906", "H -0.109 -3.345 0.998", "H 1.950 -0.987 -0.621", "H 1.654 -2.346 0.193", "H -1.508 -3.120 2.794", "H -1.106 -1.742 2.193", "H -0.817 0.544 1.995", "H 2.199 -0.939 1.240"], "saddle 2": ["Si 2.252 2.161 0.730", "Si 0.672 0.440 0.586", "Si 0.975 -1.212 -1.053", "Si -1.521 0.956 1.224", "H 0.200 1.627 -0.851", "F 1.149 -0.547 1.956", "F -1.155 1.715 -2.561", "O -0.342 -2.894 2.461", "O -2.531 -0.536 -2.682", "O 1.177 0.731 4.460", "O -1.243 -2.308 -4.355", "H 3.198 1.966 1.865", "H 3.051 2.235 -0.523", "H 1.568 3.467 0.923", "H -0.194 -2.132 -1.066", "H 1.153 -0.660 -2.418", "H 2.176 -2.027 -0.717", "H -2.487 0.395 0.241", "H -1.715 2.430 1.271", "H -1.861 0.401 2.563", "H -0.402 1.653 -1.602", "H 0.200 -2.094 2.327", "H -0.741 -3.058 1.593", "H -2.584 -0.850 -1.767", "H -2.022 0.313 -2.626", "H 1.195 0.247 3.614", "H 1.793 1.467 4.327", "H -0.293 -2.211 -4.195", "H -1.667 -1.674 -3.728"], "the products' complex": ["Si -0.172 -1.377 -1.203", "Si 1.482 -1.072 0.429", "Si 1.003 -1.717 2.632", "Si 3.074 0.622 0.128", "H 2.917 -1.210 -2.849", "F 2.483 -2.423 -0.001", "F 0.300 0.520 0.938", "O -3.799 0.547 -0.304", "O -0.266 2.854 -0.332", "O -2.171 0.552 1.882", "O -2.347 2.074 -2.061", "H -1.506 -1.591 -0.575", "H -0.291 -0.183 -2.084", "H 0.089 -2.551 -2.085", "H 1.649 -3.002 3.027", "H -0.464 -1.883 2.835", "H 1.459 -0.680 3.600", "H 4.418 0.101 -0.256", "H 2.654 1.577 -0.933", "H 3.250 1.409 1.381", "H -2.885 1.495 -1.463", "H -3.222 0.502 0.502", "H -0.992 2.607 -0.946", "H -0.027 2.012 0.111", "H -2.273 -0.239 2.432", "H -3.846 -0.366 -0.625", "H 2.620 -0.545 -3.071", "H -1.900 1.456 -2.660", "H -1.239 0.511 1.551"], "saddle 3": ["Si 2.005 1.783 0.064", "Si 0.261 0.219 -0.025", "Si 0.494 -1.520 -1.577", "Si -1.898 1.043 0.366", "H 0.055 1.252 -1.688", "F 0.531 -0.661 1.469", "F -1.351 1.550 -3.374", "O 3.125 -1.768 1.856", "O -3.155 -0.361 -3.686", "O 0.613 0.930 3.836", "O -1.427 -2.681 1.940", "H 2.905 1.617 -1.107", "H 1.457 3.165 0.046", "H 2.818 1.622 1.302", "H -0.782 -1.737 -2.307", "H 1.550 -1.184 -2.569", "H 0.869 -2.795 -0.907", "H -2.859 0.470 -0.612", "H -1.917 2.523 0.235", "H -2.362 0.688 1.735", "H -0.553 1.365 -2.395", "H 2.215 -1.433 1.770", "H 3.673 -0.970 1.833", "H -2.769 -1.146 -3.272", "H -2.472 0.345 -3.558", "H 0.575 0.329 3.071", "H 1.349 1.526 3.631", "H -0.719 -2.017 1.860", "H -2.232 -2.155 2.063"]}, "run_times": ["search by a learned potential (OrbMol-v2) plus a model of solvation (29 atoms): 642 s on 32 vCPUs (AMD EPYC).", "convergence of saddles, with the descents to their ends, by B3LYP-D4 in C-PCM water, in PySCF, 3 runs (29 atoms): 806 to 1,950 s each on 8 vCPUs (AMD EPYC, Intel Xeon).", "relaxation of the lowest candidates by B3LYP-D4 in C-PCM water, in PySCF, 3 runs (29 atoms): 446 to 732 s each on 8 vCPUs (AMD EPYC, Intel Xeon).", "vibrations by B3LYP-D4 in C-PCM water, in PySCF, 6 runs (29 atoms): 469 to 734 s each on 32 vCPUs (AMD EPYC, Intel Xeon).", "def2-TZVPD single points in PySCF, in four functionals in SMD water, and in ωB97M-V also in C-PCM and a vacuum, 12 runs (2 to 29 atoms): 5 to 1,309 s each on 4 vCPUs (AMD EPYC, Intel Xeon).", "search by a learned potential (OrbMol-v2) plus a model of solvation, 3 runs (14 to 15 atoms): 19 to 422 s each on 16 vCPUs (AMD EPYC).", "relaxation of the lowest candidates by B3LYP-D4 in C-PCM water, in PySCF, 5 runs (2 to 15 atoms): 12 to 178 s each on 4 vCPUs (AMD EPYC, Intel Xeon).", "vibrations by B3LYP-D4 in C-PCM water, in PySCF, 2 runs (14 atoms): 98 to 146 s each on 16 vCPUs (AMD EPYC).", "vibrations by B3LYP-D4 in C-PCM water, in PySCF, 3 runs (2 to 15 atoms): 4 to 337 s each on 4 vCPUs (AMD EPYC).", "search by a learned potential (OrbMol-v2) plus a model of solvation, 2 runs (2 atoms): 11 to 13 s each on 4 vCPUs (AMD EPYC)."]}